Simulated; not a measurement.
{"formula": "C5H11F4N2P", "space_group": "P-1", "property": "Bader charges", "method": {"name": "r²SCAN+rVV10, with Bader's analysis of the density", "program": "our DFT code", "known_error": "In our tests on over 100 crystals, our DFT code's and VASP's mean charges of an element differed by 0.01 e in the median, and by about 0.3 e at most, in perchlorates, where our DFT code's match a calculation with all the electrons."}, "notes": ["Sites are numbered by element in the order of the structure's list, and are given only where an element's atoms differ by 0.05 e or more.", "A Bader charge is not an oxidation state: in a salt it's usually smaller, and in an alloy it also counts how the atoms share the space.", "Our own script averages the atoms' charges, and gives any maximum of the density on a bond between two like atoms of a non-metal or metalloid to those atoms.", "The remaining notes are on the crystal's structure and ground state.", "In a crystal of molecules, the gap in r²SCAN+rVV10 was typically 35 to 45% narrower than by G₀W₀ in our tests."], "structure": {"cell": {"a": 7.147, "b": 7.329, "c": 8.393, "alpha": 75.88, "beta": 77.75, "gamma": 62.92}, "sites": [["C", "2i", 0.0632, 0.4501, 0.2526], ["C", "2i", 0.1027, 0.2019, 0.722], ["C", "2i", 0.2283, 0.659, 0.612], ["C", "2i", 0.2633, 0.6695, 0.1307], ["C", "2i", 0.2537, 0.3025, 0.6441], ["H", "2i", 0.0629, 0.1421, 0.6332], ["H", "2i", 0.1158, 0.8201, 0.607], ["H", "2i", 0.161, 0.0775, 0.8262], ["H", "2i", 0.2264, 0.7573, 0.0074], ["H", "2i", 0.2863, 0.7654, 0.1989], ["H", "2i", 0.3158, 0.6365, 0.4894], ["H", "2i", 0.3111, 0.2864, 0.5148], ["H", "2i", 0.3395, 0.6204, 0.6996], ["H", "2i", 0.4061, 0.5281, 0.1208], ["H", "2i", 0.3898, 0.2433, 0.7123], ["H", "2i", 0.4069, 0.0154, 0.1199], ["P", "2i", 0.262, 0.1984, 0.1774], ["N", "2i", 0.0875, 0.6248, 0.2186], ["N", "2i", 0.123, 0.5224, 0.6589], ["F", "2i", 0.0655, 0.1818, 0.1191], ["F", "2i", 0.2264, 0.0656, 0.3621], ["F", "2i", 0.2929, 0.3375, -0.0039], ["F", "2i", 0.454, 0.2193, 0.2409]], "relaxed_in": "r²SCAN+rVV10", "starting_structure": "a measured one from the Crystallography Open Database"}, "values": {"mean_charges_e": {"C": 0.43, "H": 0.01, "P": 3.62, "N": -1.28, "F": -0.83}, "charges_of_unlike_sites_e": {"C1": 0.8, "C2": 0.34, "C3": 0.36, "C4": 0.35, "C5": 0.32, "H1": 0.06, "H2": 0.1, "H3": 0.07, "H4": 0.07, "H5": 0.04, "H6": 0.03, "H7": 0.07, "H8": 0.06, "H9": 0.09, "H10": 0.06, "H11": -0.58}, "mean_basin_volumes_Å3": {"C": 8.1, "H": 6.0, "P": 3.0, "N": 10.6, "F": 14.2}}, "ground_state": {"method": "r²SCAN+rVV10", "program": "our DFT code", "energy_above_hull_meV_per_atom": 162, "magnetic_order": "none"}, "notes_on_the_results": {"notes": ["The remaining notes are on the crystal's structure and ground state.", "Its volume ends 8% smaller than in the measured structure from which it began. The calculation leaves out thermal and zero-point expansion."]}, "run_times": {"this_property": ["Our DFT code, r²SCAN+rVV10 single point with Bader charges (46 atoms, 120 k-points): 39 s on 16 vCPUs (AMD EPYC)."]}}